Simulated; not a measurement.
{"formula": "CaSi", "space_group": "Cmcm", "property": "orbital make-up of the electronic states", "method": {"name": "r²SCAN, with Löwdin's projections of the states", "program": "our DFT code", "known_error": "In our tests on 61 crystals, our DFT code and VASP agreed within 0.05 eV on a centre and 1 point on a share nine times in ten, but another choice of orbitals often changes a share by 10 to 60% of itself, and typically moves a centre by 0.1 eV, or by 0.3 for an early metal's d and 0.7 for a metal's p."}, "notes": ["Our DFT code projects the states on free atoms' orbitals, made orthogonal by Löwdin's method, and our own script averages over energy, so counts and shares are approximate.", "A shell's centre is the mean energy of the middle 80% of its filled states, over all its element's atoms, and its marks are the means around their 10% and 90% points. Its count includes its share of the bonds, so a formally empty shell has one too.", "Energies are from the Fermi level, and states are counted down to −17 eV. A shell may have gaps between its marks, so its centre is a mean and needn't be a level. Weight in a distant band can pull a mark far out, and the centre too.", "Densities of states are of both spins, and are converged to about 5%, except beside narrow peaks and in dips. Those at the Fermi level are averaged over about 0.1 eV, so beside a steep edge they take in its tail.", "The rest of the states lies in shells that aren't named, such as most elements' outer s, or in no orbital, as between the atoms. Most metals' empty p shells aren't projected on, so their neighbours' counts and shares take in part of that weight.", "The empty d shell of Ca is projected on for the shares, and not for the counts.", "The d shell of Ca is wide enough to take in part of the neighbours' states, so its weight at the Fermi level can be too high."], "structure": {"cell": {"a": 4.546, "b": 10.69, "c": 3.902}, "sites": [["Ca", "4c", 0, 0.1383, 0.25], ["Si", "4c", 0, 0.4314, 0.25]], "relaxed_in": "r²SCAN", "starting_structure": "a measured one from the Crystallography Open Database"}, "values": {"filled_shells": {"Si 3p": {"electrons_per_atom": 3.6, "centre_eV": -2.85, "lower_mark_eV": -6.3, "upper_mark_eV": -1.1}}, "states_at_the_fermi_level_per_eV_per_atom": 0.37, "mean_states_per_eV_per_atom_in_ranges_from_the_fermi_level": {"−1.5 to 0 eV": 0.29, "−0.3 to 0 eV": 0.28, "0 to 0.3 eV": 0.49, "0 to 1.5 eV": 0.54}, "shares_at_the_fermi_level_percent": {"Ca 3d": 57, "Si 3p": 25, "the rest": 17}, "states_at_the_fermi_level_per_eV_per_atom_of_its_element": {"Ca 3d": 0.42, "Si 3p": 0.19}}, "ground_state": {"method": "r²SCAN", "program": "our DFT code", "energy_above_hull_meV_per_atom": 0, "magnetic_order": "none"}, "notes_on_the_results": {"notes": ["Within 1.5 eV of the Fermi level the density of states, per eV and atom and averaged over about 0.1 eV, is highest (0.58) at +0.40 eV. Within 1.5 eV of the Fermi level it is lowest (0.17) at −0.45 eV."]}, "run_times": {"this_property": ["Our DFT code, r²SCAN single point with density of states, 2 runs (4 atoms, 9×9×9 k-mesh, 4,352-point k-mesh for the density of states): 7 s each on 16 vCPUs (AMD EPYC).", "Of these, the runs added for the analysis of the shells used 1.9 vCPU-minutes.", "Of these, the runs added for the analysis of the Fermi level used 1.9 vCPU-minutes."]}}